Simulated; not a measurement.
{"formula": "RaTc2O8", "space_group": "C2/m", "property": "spin–orbit splittings at the band edges", "method": {"name": "r²SCAN with spin–orbit coupling", "program": "dft", "known_error": "In our tests on 11 semiconductors with no atom heavier than tellurium, r²SCAN's split-off energies were typically 5% under the measured ones (in Carrier and Wei, arXiv:cond-mat/0403409), while its gaps are usually too narrow, and its spin splittings have had only one test against measurement (Sakano et al., arXiv:1205.3005)."}, "notes": ["The bands, and so the gap, were made self-consistent with spin–orbit coupling, with no atom moved.", "The crystal has an inversion, which with time reversal keeps every level twofold, so no band's spins are split.", "Coordinates of k are in the reciprocal axes of the conventional cell.", "The remaining notes are on the crystal's structure and ground state.", "Nearly all the compounds of Ra from which the hull is built are copies of like elements' compounds, so a missing competing phase is likelier than usual.", "The gap in r²SCAN is typically 20 to 30% too narrow, by our tests."], "values": {"r²SCAN_gap_without_the_coupling_eV": 3.62, "r²SCAN_gap_with_the_coupling_eV": 3.62, "valence_top_at": "near k = (0.5, 0.42, −0.54)", "conduction_bottom_at": "zone-boundary point k = (0.5, 0.5, 0)", "valence_spin_splitting_meV": 0, "valence_spin_splitting_coefficient_α_eV_Å": 0, "conduction_spin_splitting_meV": 0, "conduction_spin_splitting_coefficient_α_eV_Å": 0}, "structure": {"cell": {"a": 7.468, "b": 7.812, "c": 7.496, "beta": 120.54}, "sites": [["Ra", "2a", 0, 0, 0], ["Tc", "4i", 0.3858, 0, 0.695], ["O", "4i", 0.1889, 0, 0.7463], ["O", "4i", 0.2826, 0, 0.4316], ["O", "8j", 0.0385, 0.3226, 0.8083]], "relaxed_in": "r²SCAN", "starting_structure": "a guess, made by putting other elements into another crystal's structure, with its cell estimated from like compounds, by learned potentials and a fit to DFT's volumes"}, "ground_state": {"method": "r²SCAN", "program": "dft", "energy_above_hull_meV_per_atom": 0, "magnetic_order": "none"}, "notes_on_the_results": {"notes": ["Without the coupling, neither edge is a threefold level that lies clear of the other bands, so no split-off energy is given."]}, "run_times": {"this_property": ["r²SCAN+SOC single point with band energies (11 atoms, 45 k-points, with a search for the band edges over many further k-points): 3.8 min on 16 vCPUs (Intel Xeon)."]}}